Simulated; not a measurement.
{"formula": "PdCu6Zn2", "space_group": "Immm", "property": "Bader charges", "method": {"name": "r²SCAN, with Bader's analysis of the density", "program": "our DFT code", "known_error": "In our tests on over 100 crystals, our DFT code's and VASP's mean charges of an element differed by 0.01 e in the median, and by about 0.3 e at most, in perchlorates, where our DFT code's match a calculation with all the electrons."}, "notes": ["A Bader charge is not an oxidation state: in a salt it's usually smaller, and in an alloy it also counts how the atoms share the space.", "Our own script averages the atoms' charges, and gives any maximum of the density on a bond between two like atoms of a non-metal or metalloid to those atoms.", "Electrons between the atoms, as in an electride, count as an atom's unless the density has a maximum there."], "structure": {"cell": {"a": 2.658, "b": 7.827, "c": 10.646}, "sites": [["Pd", "2a", 0, 0, 0], ["Cu", "4g", 0, 0.3341, 0], ["Cu", "8l", 0, 0.3295, 0.3312], ["Zn", "4i", 0, 0, 0.3331]], "relaxed_in": "r²SCAN", "starting_structure": "a calculated one from the Alexandria database"}, "values": {"mean_charges_e": {"Pd": -0.37, "Cu": -0.01, "Zn": 0.21}, "mean_basin_volumes_Å3": {"Pd": 15.4, "Cu": 11.9, "Zn": 12.0}}, "ground_state": {"method": "r²SCAN", "program": "our DFT code", "energy_above_hull_meV_per_atom": 77, "magnetic_order": "none"}, "run_times": {"this_property": ["Our DFT code, r²SCAN single point with Bader charges (9 atoms, 900 k-points): 72 s on 4 vCPUs (Intel Xeon)."]}}